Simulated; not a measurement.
{"formula": "CaGaF5", "space_group": "P2_12_12_1", "property": "electric field gradients and quadrupole couplings", "method": {"name": "r²SCAN", "program": "dft", "known_error": "In our tests on 74 crystals, 83 quadrupole couplings of various elements lay typically 10% from the measured ones, and within 25% four times in five, though small ones can be far off."}, "notes": ["The gradients are for atoms at rest. Vzz is the tensor's principal value of largest size. A coupling is the size of eQVzz/h, for the isotope's tabulated quadrupole moment Q (Stone, IAEA, INDC(NDS)-0833, 2021). A site's number counts its element's sites in the structure's order.", "The remaining notes are on the crystal's structure and ground state.", "The gap of a halide in r²SCAN is typically 25 to 35% too narrow, by our tests."], "caution": "Some of these results are doubtful; see the notes after them.", "structure": {"cell": {"a": 4.821, "b": 5.352, "c": 13.74}, "sites": [["Ca", "4a", 0.2532, 0.1426, 0.1665], ["Ga", "4a", 0.1883, 0.1705, 0.407], ["F", "4a", 0.0119, 0.3893, 0.069], ["F", "4a", 0.0297, 0.755, 0.2056], ["F", "4a", 0.0628, 1.0008, 0.8226], ["F", "4a", 0.1026, 0.8725, 0.0244], ["F", "4a", 0.1378, 0.5307, 0.8827]], "relaxed_in": "r²SCAN", "starting_structure": "a guess, made by putting other elements into another crystal's structure, and relaxing or resizing it with learned potentials"}, "values": {"sites": {"Ca": {"Vzz_1e21_V_per_m2": -2.91, "asymmetry": 0.99, "isotope": "43Ca", "quadrupole_coupling_size_MHz": 2.87, "highest_NQR_line_MHz": 0.55}, "Ga": {"Vzz_1e21_V_per_m2": -7.08, "asymmetry": 0.3, "Vzz_axis": "towards a neighbouring F", "isotope": "69Ga", "quadrupole_coupling_size_MHz": 29.3, "highest_NQR_line_MHz": 14.9}, "F1": {"Vzz_1e21_V_per_m2": 10.7, "asymmetry": 0.2}, "F2": {"Vzz_1e21_V_per_m2": 6.59, "asymmetry": 0.7}, "F3": {"Vzz_1e21_V_per_m2": 8.65, "asymmetry": 0.59}, "F4": {"Vzz_1e21_V_per_m2": 10.6, "asymmetry": 0.59}, "F5": {"Vzz_1e21_V_per_m2": 10.3, "asymmetry": 0.19}}}, "ground_state": {"method": "r²SCAN", "program": "dft", "energy_above_hull_meV_per_atom": 20, "magnetic_order": "none"}, "notes_on_the_results": {"notes": ["By Löwdin's projections, Ga's p orbital along the axis of Vzz holds 0.37 electrons, and the two across it 0.37 each on average. These counts move charge from anions to cations, so they compare only between sites with like neighbours, and to about 0.03 electron. In our tests an imbalance of under 0.2 electron followed the gradient poorly.", "Where the asymmetry is near 1, Vzz's sign and axis say little.", "The remaining notes are on the crystal's structure and ground state.", "The crystal lies 20 meV per atom above another structure of this formula, one built by analogy in space group C2/c."]}, "run_times": {"this_property": ["r²SCAN single point with electric field gradients (28 atoms, 100 k-points): 12 s on 16 vCPUs (Intel Xeon).", "r²SCAN single point (28 atoms, 100 k-points): 14 s on 16 vCPUs (AMD EPYC).", "Together these used 6.9 vCPU-minutes."]}}